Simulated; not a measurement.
{"formula": "IrCuCdH6", "space_group": "C2", "property": "relaxed structure and formation energy", "method": {"name": "r²SCAN", "program": "dft", "known_error": "On compounds other than oxides and halides in our tests, it missed measured formation enthalpies by 0.06 eV per atom and volumes by 1.6% on average. Its competing phases and elements may have used any of our builds. Put on one zero, their energies agreed within 0.13 meV per atom in nine of ten, but about one magnetic run in fifty ended in another state."}, "notes": ["The values with spin–orbit coupling rest on a further run, with no atom moved. All the others leave it out.", "The hull is built from a list of measured and predicted phases of these elements, in the same method. Most of those were relaxed by a learned potential and then loosely by DFT, which in a few left the potential's cell as it was.", "In our tests the cohesive energies of 22 transition metals missed by 0.4 eV per atom on average, and a compound carries its elements' errors in proportion.", "The formation energy leaves out zero-point energy, which matters with so much hydrogen.", "A label such as H1 counts that element's sites, in the structure's order.", "The formation energy is relative to fcc Ir, fcc Cu, hcp Cd and H₂ molecules.", "Our list of phases has no other structure of this formula, so none was compared."], "values": {"formation_energy_eV_per_atom": -0.027, "energy_above_hull_meV_per_atom": 35, "cohesive_energy_eV_per_atom": 2.93, "band_gap_eV": 1.04, "gap_is_direct": false, "least_direct_gap_eV": 2.04, "density_g_per_cm3": 6.83, "volume_Å3_per_atom": 10.11, "magnetic_order": "none", "formation_energy_with_spin_orbit_eV_per_atom": -0.025, "band_gap_with_spin_orbit_eV": 0.97, "least_direct_gap_with_spin_orbit_eV": 1.91, "dimensions_of_bonding": 3, "is_polar": true, "nearest_neighbours_Å": {"Ir–H": 1.67, "Cu–H": 1.74, "Cd–H": 2.15}, "neighbours": {"Ir": "6 H (4 at 1.67 and 2 at 1.69 Å), 3 Cu (1 at 2.67 and 2 at 2.80 Å) and 2 Cd at 2.68 Å [IrH₆ octahedron, angles 80 to 114°]", "Cu": "6 H (2 at 1.74, 2 at 1.88 and 2 at 2.14 Å), 3 Ir (1 at 2.67 and 2 at 2.80 Å) and 2 Cd at 2.83 Å", "Cd": "8 H (2 at 2.15 and 6 at 2.47 to 2.71 Å), 2 Ir at 2.68 Å and 2 Cu at 2.83 Å", "H1": "1 Ir at 1.69 Å, 1 Cu at 1.88 Å and 1 Cd at 2.48 Å", "H2": "1 Ir at 1.67 Å, 1 Cu at 2.14 Å and 1 Cd at 2.15 Å", "H3": "1 Ir at 1.67 Å, 1 Cu at 1.74 Å and 1 Cd at 2.47 Å"}, "lowest_mixture_of_other_formulas": [{"formula": "Ir2Cd3H12", "space_group": "P1", "share_of_atoms": 0.63, "formation_energy_eV_per_atom": -0.099, "structure_is_by_analogy": true}, {"formula": "H2", "share_of_atoms": 0.222}, {"formula": "Cu", "share_of_atoms": 0.111}, {"formula": "Ir", "share_of_atoms": 0.037}], "energy_above_that_mixture_meV_per_atom": 35}, "structure": {"cell": {"a": 5.089, "b": 7.655, "c": 5.055, "beta": 112.4}, "sites": [["Ir", "2a", 0, 0, 0], ["Cu", "2a", 0, 0.3486, 0], ["Cd", "2b", 0, 0.8845, 0.5], ["H", "4c", 0.1461, 0.1579, 0.2451], ["H", "4c", 0.1954, 0.8375, 0.1976], ["H", "4c", 0.2035, 0.5387, 0.0583]], "relaxed_in": "r²SCAN", "before_relaxation": {"source": "a calculated one from the Alexandria database", "space_group": "C2", "cell": {"a": 5.018, "b": 7.882, "c": 5.151, "beta": 108.72}, "sites": [["Ir", "2a", 0, 0, 0], ["Cu", "2a", 0, 0.3447, 0], ["Cd", "2b", 0, 0.9079, 0.5], ["H", "4c", 0.1429, 0.1559, 0.2291], ["H", "4c", 0.1969, 0.8386, 0.1787], ["H", "4c", 0.1982, 0.539, 0.0648]]}}, "notes_on_the_results": {"notes": ["DFT reaches this structure both by itself and after a learned potential has taken the relaxation's first steps. No distortion of lower symmetry was looked for, except any that an order of spins or orbitals brings, so the crystal may be unstable against one.", "Through its 6 H, Ir shares faces with 2 Cd, edges with 3 Cu, and corners with 2 Cd. Through its 6 H, Cu shares edges with 3 Ir and 2 Cd, and corners with 4 Cd. Through its 8 H, Cd shares faces with 2 Ir, edges with 2 Cu, and corners with 2 Ir, 4 Cu and 4 Cd.", "No moments survive from a start with parallel spins.", "The band gap is indirect, from a point near k = (0.01, 0, −0.23) to a point near k = (0.73, 0, −0.39). The least direct gap lies at a point near k = (0.67, 0, −0.25). Here k is in the reciprocal axes of the conventional cell.", "At its size, the gap in r²SCAN is typically 20 to 40% too narrow, by our tests, and can be under half the real one."]}, "run_times": {"relaxation_and_ground_state": ["The learned potential PET-MAD, first guess at the structure, which DFT may not use (9 atoms): 14 s on 4 vCPUs (AMD EPYC).", "r²SCAN single point, 4 runs (9 atoms): from 6 s (64 k-points) to 18 s (448 k-points) on 4 vCPUs (Intel Xeon), summing to 52 s.", "r²SCAN relaxation, 4 runs (9 atoms): from 12 s (100 k-points, 8 steps) to 35 s (96 k-points, 15 steps) on 4 vCPUs (Intel Xeon), summing to 80 s.", "r²SCAN single point with band energies, 4 runs (9 atoms, 100 k-points): from 6 s (bands at 10 k-points) to 16 s (bands at 217 k-points) on 4 vCPUs (Intel Xeon), summing to 38 s.", "r²SCAN+SOC single point with band energies (9 atoms, 64 k-points, bands at 13 k-points): 14 s on 4 vCPUs (Intel Xeon).", "Together these used 13 vCPU-minutes."]}}